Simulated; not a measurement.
{"material": "amorphous SiO₂/largely crystalline HfO₂ with an oxide layer of 75% Li and 25% Th", "family": "dipole layers between amorphous silica and largely crystalline hafnia", "design": {"dopant": "Th", "codopant": "Li", "share": 75}, "added_cations_1e14_per_cm2": {"Li": 5.44, "Th": 1.81}, "method": "Learned potentials made this structure. NEP89 quenched the two films, and PET-MAD relaxed them, and then, with every mass set to 25 u, melted the middle of the stack at 5000 K, held it at 3200 K for 4.5 ps, cooled it to 1400 K in 9 ps and then to 100 K, and relaxed it. r²SCAN at 500 eV (PAW, Γ point, dipole correction) then relaxed it for up to 12 steps, towards 0.12 eV/Å. Atoms tagged 0 stayed where the potentials put them, and those tagged 2 moved as one body. The undoped stacks' and crystalline oxides' values were calculated beforehand in the DFT code, with the same PAW files. A threshold shift is the vacuum step of a blank, which is the same stack with a layer of HfO₂, less this stack's.", "check_against_measurements": "This method missed its check: for six elements, differences between mean shifts were 0.32 V off, where 0.25 was allowed and predicting no change gives 0.44. That supports a large change's direction, and not its size. The other quantities are unchecked. No measured shift was compared for Li. No measured shift was compared for Th.", "limits": "There is no silicon channel, gate metal or fixed charge, and the layer was put at the interface by hand. The potentials have no explicit long-range electrostatics. PET-MAD's energies favour large dipoles more than r²SCAN's do, so it probably exaggerates differences between layers. The slab's free faces can set its gap. The melt's height is fixed by an assumed volume for each oxide, which the added thickness mostly repeats.", "note": "This is one small glass. Its step scatters from glass to glass by 0.6 to 1.2 V, depending on the layer, so only the mean of many is a prediction. A state's shares are as the DFT code divides it among the atoms, and another division would give other shares.", "zero_of_the_shifts": "The blank only adds HfO₂ to HfO₂, which should shift nothing, yet its vacuum step lies 0.26 ± 0.05 V from that of the stack with no layer, for an unknown cause. So the zero of these shifts is unsure by about that much, and those from the blank were mostly more negative than the measured ones.", "threshold_shift_of_all_cells_V": {"mean": -0.895, "standard_error": 0.072, "cells": 128, "mean_from_the_stack_with_no_layer": -0.631}, "r2SCAN": {"vacuum_step_hafnia_less_silica_eV": 0.339, "slab_gap_eV": 3.644, "highest_filled_state_shares": {"Si": 0.0, "O": 0.95, "Hf": 0.04, "Li": 0.0, "Th": 0.0}, "lowest_empty_state_shares": {"Si": 0.29, "O": 0.67, "Hf": 0.0, "Li": 0.04, "Th": 0.0}, "threshold_shift_V": -2.361, "largest_force_left_eV_per_angstrom": 0.1, "dopants": {"Li": {"effective_coordination_number": 3.25, "oxygen_bond_angstrom": 2.015, "share_of_its_oxygens_on_Si": 0.65, "share_of_its_oxygens_on_Hf": 0.5}, "Th": {"effective_coordination_number": 6.78, "oxygen_bond_angstrom": 2.385, "share_of_its_oxygens_on_Si": 0.29, "share_of_its_oxygens_on_Hf": 0.79}}, "Si_O_Si_bridges": 43, "oxygens_on_one_Si": 10, "O_O_bonds": 0}, "structure_from_the_learned_potentials": {"cell_angstrom": [10.5, 10.5, 28.0], "elements": "Si O Si O Si O Si Si O O O Si O Si O O O Si O O O O Si O Si O O O O Si O O O O O O Si Si Si Si Si O O O O O Si O O O O O O O O O Si O O O Si Si O O O Si O Si O O Si Si O O Hf Hf O O Hf O Hf O O O O Hf Hf O Hf O Hf O O Hf O O O O O Hf O Hf O O O O Hf O O O O Hf O O Hf O O Hf Hf O O Hf O Hf Hf O Hf O O O Hf O O O Hf O O O O O O Hf Hf O Li Li O O O O Th O Li Li O Li Th Li O", "tags": "010100001111110111111101100110010010111010000111100000100001010011010010121221122121122112221112211121211111221211112211122212121221221222121222111111111111111", "positions_angstrom": [[3.743, 9.258, 7.406], [3.881, 1.401, 11.043], [0.996, 9.025, 6.565], [1.108, 2.999, 11.819], [5.669, 6.847, 7.572], [3.729, 0.395, 7.62], [1.188, 6.043, 6.245], [9.689, 3.949, 6.014], [10.277, 9.007, 12.076], [0.753, 5.996, 14.256], [8.752, 4.645, 14.973], [8.691, 1.299, 9.476], [2.112, 5.435, 12.126], [1.728, 4.244, 11.058], [6.398, 7.084, 8.997], [8.2, 7.791, 10.799], [0.875, 3.151, 14.501], [4.22, 6.027, 15.115], [0.546, 4.728, 10.013], [8.916, 10.42, 10.3], [5.798, 3.215, 10.951], [2.833, 1.819, 13.418], [3.985, 4.706, 6.367], [0.428, 0.843, 12.845], [1.236, 2.258, 13.267], [5.349, 4.508, 5.441], [6.988, 3.467, 7.275], [7.652, 3.25, 12.877], [2.549, 9.923, 12.485], [10.188, 5.199, 8.68], [9.614, 4.097, 7.641], [1.475, 7.498, 10.285], [8.946, 6.193, 8.964], [3.477, 3.138, 6.605], [3.191, 4.74, 14.688], [4.702, 2.614, 8.687], [7.375, 3.546, 11.325], [8.7, 9.232, 11.378], [4.404, 2.756, 10.282], [4.295, 1.884, 7.302], [5.611, 0.162, 14.666], [2.595, 9.152, 6.257], [4.532, 5.652, 7.617], [8.241, 4.316, 5.308], [0.747, 9.041, 8.175], [3.157, 3.873, 10.339], [2.216, 5.754, 13.745], [8.147, 7.654, 14.156], [7.759, 9.691, 12.549], [8.18, 1.117, 6.27], [0.695, 7.567, 5.898], [9.844, 1.242, 8.28], [0.072, 10.287, 6.076], [0.232, 5.026, 5.428], [1.346, 10.192, 10.331], [2.716, 5.594, 5.842], [6.854, 4.629, 6.123], [5.634, 1.477, 6.49], [7.288, 1.22, 8.681], [8.47, 2.641, 10.412], [9.772, 1.103, 6.628], [1.021, 10.122, 11.922], [5.046, 8.304, 7.07], [3.22, 8.6, 8.799], [7.464, 5.167, 10.821], [7.679, 6.519, 9.92], [6.85, 6.189, 6.633], [1.682, 8.835, 9.474], [0.929, 5.877, 7.856], [10.278, 2.436, 5.83], [3.608, 0.695, 12.503], [7.044, 1.832, 7.185], [4.205, 8.26, 18.984], [2.968, 3.126, 20.679], [5.421, 1.752, 17.333], [1.719, 6.618, 22.265], [5.822, 4.872, 22.689], [1.46, 2.53, 17.267], [2.828, 9.879, 18.525], [0.573, 4.869, 22.692], [1.72, 3.12, 22.265], [6.869, 4.894, 18.548], [8.218, 3.12, 20.679], [6.103, 10.301, 17.39], [4.029, 4.974, 19.092], [9.631, 8.368, 21.161], [6.97, 3.121, 22.266], [6.683, 6.886, 16.898], [2.841, 3.307, 18.548], [0.575, 8.369, 22.685], [4.382, 8.372, 21.161], [5.497, 10.122, 20.876], [1.624, 8.236, 18.904], [7.635, 6.23, 15.292], [9.553, 1.381, 15.224], [0.575, 1.371, 22.688], [8.216, 6.623, 20.678], [6.86, 2.931, 16.475], [3.265, 7.015, 14.127], [5.388, 8.443, 17.206], [3.016, 4.874, 22.637], [8.001, 6.623, 18.573], [0.245, 6.617, 20.876], [3.514, 9.249, 16.787], [6.855, 1.638, 18.823], [4.171, 3.335, 17.082], [7.768, 10.197, 18.64], [1.065, 10.329, 17.704], [0.247, 3.121, 20.875], [2.966, 10.12, 20.677], [9.23, 6.688, 16.825], [9.632, 4.868, 21.162], [9.41, 1.354, 18.965], [9.35, 3.179, 16.992], [8.08, 2.722, 14.898], [1.615, 4.902, 18.318], [8.267, 1.374, 22.637], [1.718, 10.119, 22.262], [0.15, 8.405, 17.402], [3.864, 1.307, 18.837], [4.968, 0.168, 13.141], [9.632, 1.371, 21.161], [5.824, 1.37, 22.69], [6.968, 6.621, 22.264], [8.061, 3.338, 18.566], [3.017, 8.371, 22.636], [2.752, 6.587, 18.445], [3.016, 1.372, 22.63], [9.38, 8.312, 19.029], [8.264, 4.872, 22.634], [4.382, 4.872, 21.162], [6.843, 8.39, 18.803], [8.267, 8.371, 22.637], [8.216, 10.122, 20.68], [10.349, 1.348, 17.163], [5.496, 3.121, 20.877], [2.967, 6.621, 20.678], [5.825, 8.373, 22.688], [9.35, 4.939, 19.064], [0.243, 10.12, 20.875], [4.127, 6.467, 16.684], [4.384, 1.371, 21.16], [6.97, 10.121, 22.266], [5.496, 6.623, 20.874], [6.498, 8.386, 13.395], [2.561, 6.433, 9.147], [7.089, 0.855, 14.614], [0.366, 8.994, 15.408], [1.45, 6.908, 16.806], [8.971, 9.979, 17.016], [9.001, 9.731, 14.589], [4.664, 1.142, 15.538], [3.375, 2.723, 15.304], [5.257, 4.958, 17.665], [5.722, 5.84, 14.606], [0.563, 7.07, 11.816], [0.326, 4.858, 16.297], [2.268, 8.345, 15.434], [5.796, 9.095, 15.084]]}, "structure_after_r2SCAN": {"cell_angstrom": [10.5, 10.5, 28.0], "elements": "Si O Si O Si O Si Si O O O Si O Si O O O Si O O O O Si O Si O O O O Si O O O O O O Si Si Si Si Si O O O O O Si O O O O O O O O O Si O O O Si Si O O O Si O Si O O Si Si O O Hf Hf O O Hf O Hf O O O O Hf Hf O Hf O Hf O O Hf O O O O O Hf O Hf O O O O Hf O O O O Hf O O Hf O O Hf Hf O O Hf O Hf Hf O Hf O O O Hf O O O Hf O O O O O O Hf Hf O Li Li O O O O Th O Li Li O Li Th Li O", "tags": "010100001111110111111101100110010010111010000111100000100001010011010010121221122121122112221112211121211111221211112211122212121221221222121222111111111111111", "positions_angstrom": [[3.743, 9.258, 7.406], [3.794, 1.422, 10.97], [0.996, 9.025, 6.565], [1.077, 3.011, 11.723], [5.669, 6.847, 7.572], [3.729, 0.395, 7.62], [1.188, 6.043, 6.245], [9.689, 3.949, 6.014], [10.213, 9.062, 12.044], [0.707, 6.158, 13.977], [8.72, 4.804, 14.783], [8.691, 1.316, 9.467], [2.188, 5.45, 11.992], [1.732, 4.248, 10.996], [6.398, 7.084, 8.997], [8.186, 7.816, 10.767], [0.824, 3.278, 14.376], [4.188, 6.168, 14.928], [0.534, 4.74, 9.988], [8.945, 10.418, 10.225], [5.767, 3.223, 10.931], [2.767, 1.874, 13.346], [3.985, 4.706, 6.367], [0.367, 0.905, 12.758], [1.171, 2.316, 13.193], [5.349, 4.508, 5.441], [6.988, 3.467, 7.275], [7.643, 3.313, 12.806], [2.487, 9.958, 12.467], [10.188, 5.199, 8.68], [9.614, 4.097, 7.641], [1.426, 7.557, 10.343], [8.946, 6.193, 8.964], [3.477, 3.138, 6.605], [3.132, 4.885, 14.569], [4.702, 2.614, 8.687], [7.347, 3.57, 11.27], [8.662, 9.27, 11.323], [4.375, 2.77, 10.263], [4.295, 1.884, 7.302], [5.579, 0.299, 14.52], [2.595, 9.152, 6.257], [4.532, 5.652, 7.617], [8.241, 4.316, 5.308], [0.747, 9.041, 8.175], [3.137, 3.881, 10.245], [2.2, 5.874, 13.578], [8.095, 7.75, 13.879], [7.658, 9.821, 12.395], [8.18, 1.117, 6.27], [0.695, 7.567, 5.898], [9.844, 1.242, 8.28], [0.072, 10.287, 6.076], [0.232, 5.026, 5.428], [1.327, 10.237, 10.302], [2.716, 5.594, 5.842], [6.854, 4.629, 6.123], [5.634, 1.477, 6.49], [7.288, 1.22, 8.681], [8.459, 2.668, 10.372], [9.772, 1.103, 6.628], [0.966, 10.161, 11.889], [5.046, 8.304, 7.07], [3.22, 8.6, 8.799], [7.43, 5.183, 10.783], [7.68, 6.532, 9.912], [6.85, 6.189, 6.633], [1.672, 8.859, 9.488], [0.929, 5.877, 7.856], [10.278, 2.436, 5.83], [3.532, 0.741, 12.441], [7.044, 1.832, 7.185], [4.132, 8.424, 18.766], [2.888, 3.287, 20.452], [5.337, 1.902, 17.156], [1.639, 6.779, 22.039], [5.742, 5.034, 22.462], [1.347, 2.705, 17.119], [2.763, 10.035, 18.299], [0.492, 5.03, 22.465], [1.639, 3.281, 22.039], [6.793, 5.066, 18.34], [8.137, 3.281, 20.453], [6.04, 10.457, 17.189], [3.96, 5.136, 18.865], [9.551, 8.529, 20.934], [6.889, 3.282, 22.039], [6.653, 7.063, 16.664], [2.766, 3.473, 18.344], [0.495, 8.53, 22.459], [4.301, 8.533, 20.934], [5.416, 10.283, 20.649], [1.555, 8.397, 18.682], [7.584, 6.374, 15.061], [9.522, 1.48, 15.035], [0.494, 1.532, 22.462], [8.136, 6.784, 20.452], [6.762, 3.115, 16.325], [3.244, 7.142, 13.921], [5.338, 8.587, 17.016], [2.935, 5.035, 22.411], [7.936, 6.782, 18.35], [0.165, 6.778, 20.649], [3.458, 9.397, 16.566], [6.768, 1.794, 18.636], [4.082, 3.482, 16.869], [7.689, 10.352, 18.441], [1.01, 10.477, 17.469], [0.167, 3.282, 20.648], [2.886, 10.281, 20.451], [9.184, 6.846, 16.591], [9.552, 5.03, 20.936], [9.331, 1.508, 18.746], [9.24, 3.295, 16.739], [8.06, 2.867, 14.816], [1.551, 5.077, 18.104], [8.186, 1.535, 22.41], [1.638, 10.28, 22.036], [0.1, 8.551, 17.191], [3.782, 1.466, 18.621], [4.934, 0.248, 13.0], [9.552, 1.532, 20.935], [5.744, 1.532, 22.464], [6.888, 6.782, 22.038], [7.965, 3.496, 18.347], [2.936, 8.532, 22.409], [2.696, 6.749, 18.239], [2.936, 1.533, 22.404], [9.309, 8.46, 18.802], [8.183, 5.033, 22.407], [4.301, 5.033, 20.935], [6.766, 8.541, 18.6], [8.187, 8.532, 22.411], [8.136, 10.283, 20.453], [10.292, 1.485, 16.968], [5.415, 3.282, 20.65], [2.886, 6.782, 20.452], [5.744, 8.534, 22.462], [9.289, 5.087, 18.796], [0.163, 10.281, 20.649], [4.105, 6.631, 16.482], [4.304, 1.532, 20.933], [6.89, 10.282, 22.04], [5.415, 6.784, 20.648], [6.425, 8.516, 13.195], [2.539, 6.439, 9.327], [7.039, 1.018, 14.485], [0.29, 9.119, 15.196], [1.41, 7.057, 16.575], [8.901, 10.114, 16.822], [8.874, 9.852, 14.474], [4.601, 1.268, 15.36], [3.326, 2.869, 15.13], [5.181, 5.08, 17.441], [5.674, 5.956, 14.387], [0.433, 7.117, 11.94], [0.244, 5.033, 16.146], [2.202, 8.512, 15.225], [5.819, 9.23, 14.909]]}, "run_times": ["melt and quench of 2 cells with the learned potential PET-MAD, 64 runs (159 atoms): 2,558 to 6,768 s each on 4 vCPUs (AMD EPYC, Intel Xeon).", "r²SCAN relaxation, 128 runs (159 atoms): 116 to 1,027 s each on 16 vCPUs (AMD EPYC, Intel Xeon).", "HSE06 single point, 4 runs (159 atoms): 545 to 753 s each on 16 vCPUs (Intel Xeon)."]}